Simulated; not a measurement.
{"step": "MoO2Cl2* + SiH3* → MoO2Cl* + SiH3Cl*", "face": "Mo₃Si(110)", "about": "Part of a network of reactions for the thermal atomic layer deposition of Mo3Si on itself. The slab was cut from the crystal at rev-vdW-DF2's lattice (a = 4.891 Å), and is 6.7 Å thick, with its lowest 44% of atoms held and Si outermost. In rev-vdW-DF2 it had the lowest surface energy of 15 endings of 5 low-index faces that aren't polar, each in its smallest cell, at chemical potentials midway between those of the film's equilibria with its two neighbouring solids. In rev-vdW-DF2's tests of this slab with Cl, CO and an adatom, a finer k-mesh than the energies' moved an energy of adsorption by up to 0.008 eV (0.5%), a wider cell (where the site was the same) by 0.005 eV (0.3%), and more held layers by 0.05 eV (3.1%), where the percentages are of those energies' mean size.", "method": "Plane-wave PAW DFT in our DFT code. rev-vdW-DF2 made the structures and vibrations, from starts that learned potentials proposed, and r²SCAN+rVV10, optB88-vdW and RPBE are single points on those structures. optB88-vdW is close kin to rev-vdW-DF2, so their agreement shows little, and RPBE has no dispersion, so it binds large fragments too weakly. A star marks what is adsorbed. Each fragment is alone in its cell on a clean face, where a film that grows is crowded and rough. Energies are electronic, with no zero-point energy unless they say so. The slab is Mo48Si24, with its lowest 32 atoms held, in a cell of 1.35 nm² by 22.5 Å, with a dipole correction. Its k-mesh is 2×2 shifted for structures and 3×3 shifted for energies, which are extrapolated from a Gaussian smearing of 0.2 eV. Each energy had a search for lower electronic states. rev-vdW-DF2's also tested for a magnet, and the other methods have spin only where it found one. Wavenumbers are with the slab held still, so by the reduced mass the stretch of a bond to one of its atoms is too low, by up to about half where that atom is much the lighter. Reactants and products are each at their lowest found, and apart, from runs that aren't among those timed here. For a metal complex that any cycle doses, a whole silane, H2, O2, O3 and N2O, that is only among the forms in which it lands from the gas. Atoms count as bonded within 1.22 times the sum of their covalent radii plus 0.1 Å, and hollows of different stacking aren't told apart.", "search": "The learned potential PET-MAD began 18 scans and 40 guesses with the bonds half made, and refined the lowest, which it also tried at 24 other places. Another learned potential climbed from 32 copies of the lowest tops. DFT tried 4 of the lowest paths, and a lower one may exist. Moves between sites and conformers are taken to be faster than the step. One calculator jumped between all these structures, which is the likely cause of any warning on its trajectory's energy.", "known_errors": ["Against 15 barriers of small molecules on Ru, Rh, Ir and NiAl, derived from measurements (three are those of functionals that match molecular beams, one of them RPBE), the mean absolute error was 0.41 eV (46% of the mean size) in rev-vdW-DF2, 0.50 (55%) in r²SCAN+rVV10, 0.35 (39%) in optB88-vdW and 0.16 (18%) in RPBE. On average rev-vdW-DF2 put the 7 from the gas 0.56 eV (77%) too low, the 5 splittings on the surface 0.29 eV (31%) too low and the 3 recombinations 0.28 eV (22%) too high. In rev-vdW-DF2, 29 differences between them of over 0.2 eV (0.87 on average) were 58% off, and 86% had the right sign. So rev-vdW-DF2 missed our pass mark (0.2 eV and 25%, with differences under 50% off and 85% right in sign). RPBE met it. Trends between faces are barely tested. No measured case had a halogen, a precursor or a large ligand, or was on Mo or a silicide.", "In all 26 whole reactions that were checked against tabulated enthalpies (of metal halides, carbonyls and RuO₄), all four methods put the way from the gaseous precursor to the film too far uphill, by a mean 1.6 to 1.9 eV a molecule (47% to 57% of the mean size). Their spread doesn't show this error, and how it's shared among the steps is unknown.", "A random 162 steps were searched again on PET-MAD alone, about three times as hard and from another seed. In rev-vdW-DF2 its top was over 0.1 eV lower (about 14% of a typical barrier) in 24, and that much higher in 11. Only 10 of the lower ones were converged saddles that lead to the products, and those were at most 0.5 eV lower.", "As a test of the program alone, VASP made r²SCAN+rVV10 single points on the same structures for 1099 steps of smaller fragments without spin. Its barriers differed from our DFT code's by a mean 0.004 eV (0.6% of their mean size), and by at most 0.03."], "outcome": "The top is a saddle that was converged on DFT's forces, with a negative curvature along its mode. DFT relaxations from its two sides gave the structures before and after it. Those could stop at 0.05 eV/Å, so either may be a shelf and no true minimum.", "top_above_the_reactants_eV": {"rev-vdW-DF2": 0.9, "r²SCAN+rVV10": 0.94, "optB88-vdW": 0.83, "RPBE": 0.81, "range": "0.13 eV, 15% of their mean size (0.11 eV without RPBE)"}, "reaction_energy_eV": {"rev-vdW-DF2": -0.21, "r²SCAN+rVV10": -0.23, "optB88-vdW": -0.24, "RPBE": -0.82, "range": "0.61 eV, 163% of their mean size (0.03 eV without RPBE)", "signs": "agree"}, "rates": {"about": "By transition-state theory, at kT/h over the highest in free energy of the top and the two sides, with no tunnelling, diffusion or count of equivalent paths. Where two fragments meet, a constant is per site, and is to be multiplied by both coverages. The adsorbate's atoms vibrate harmonically on a rigid slab, with imaginary modes and those under 50 cm⁻¹ raised to that, which understates the entropy of what is loosely bound.", "°C": [200, 300, 400], "forward": {"rev-vdW-DF2_zero_point_change_to_the_top_eV": 0.02, "rev-vdW-DF2_prefactor_over_the_top_at_300_°C_per_s": "5.3e+12", "log10_rate_constant_per_s": {"rev-vdW-DF2": [3.0, 4.7, 5.9], "r²SCAN+rVV10": [2.5, 4.3, 5.6], "optB88-vdW": [3.6, 5.2, 6.4], "RPBE": [3.8, 5.4, 6.5], "range": [1.3, 1.1, 0.9], "range_without_RPBE": [1.1, 0.9, 0.8]}}, "backward": {"rev-vdW-DF2_zero_point_change_to_the_top_eV": -0.01, "rev-vdW-DF2_prefactor_over_the_top_at_300_°C_per_s": "1.8e+12", "log10_rate_constant_per_s": {"rev-vdW-DF2": [0.6, 2.6, 4.1], "r²SCAN+rVV10": [-0.1, 2.1, 3.6], "optB88-vdW": [0.9, 2.9, 4.3], "RPBE": [-5.1, -2.0, 0.1], "range": [6.0, 4.9, 4.2], "range_without_RPBE": [1.0, 0.8, 0.7]}}}, "in_rev-vdW-DF2": {"apart": {"MoO2Cl2*": "Mo to 3 Mo and 3 Si; Cl to 1 Mo (×2); O to 1 Mo and 1 Si (×2)", "SiH3*": "Si to 2 Mo and 2 Si; H to 1 Mo (×2)", "MoO2Cl*": "Mo to 3 Mo and 2 Si; O to 1 Mo and 1 Si; O to 1 Si", "SiH3Cl*": "Si to 2 Mo and 2 Si; H to 1 Mo (×2)"}, "along_the_path": {"before": {"eV_against_the_top_on_the_structures_mesh": -0.62, "parting_Mo1–Cl3_Å": 2.33, "forming_Cl3–Si6_Å": 3.59, "bonded": "Mo to 3 Mo and 3 Si; Cl to 1 Mo; O to 1 Mo and 1 Si (×2); Si to 2 Mo and 2 Si; H to 1 Mo"}, "top": {"eV_against_the_top_on_the_structures_mesh": 0.0, "parting_Mo1–Cl3_Å": 3.34, "forming_Cl3–Si6_Å": 2.39, "bonded": "Mo to 3 Mo and 3 Si; Cl to 1 Mo (×2); O to 1 Mo and 1 Si (×2); Si to 2 Mo and 2 Si; H to 1 Mo"}, "after": {"eV_against_the_top_on_the_structures_mesh": -0.15, "parting_Mo1–Cl3_Å": 4.0, "forming_Cl3–Si6_Å": 2.22, "bonded": "Mo to 3 Mo and 3 Si; Cl to 1 Mo (×2); O to 1 Mo and 1 Si (×2); Si to 1 Mo; H to 1 Mo and 1 Si"}}, "at_the_top": {"bonds_to_the_slab_Å": {"Mo1–Si(s)": [2.4, 3.06, 3.17], "Mo1–Mo(s)": [2.66, 2.76, 2.83], "Cl2–Mo(s)": [2.81], "Cl3–Mo(s)": [2.63], "O4–Si(s)": [1.71], "O4–Mo(s)": [2.23], "O5–Si(s)": [1.68], "O5–Mo(s)": [2.23], "Si6–Mo(s)": [2.6, 2.9], "Si6–Si(s)": [2.77, 2.88], "H7–Mo(s)": [1.81]}, "own_bonds_Å": {"Mo1–Cl2": 2.53, "Mo1–O4": 2.04, "Mo1–O5": 2.08, "Cl3–Si6": 2.39, "Si6–H7": 1.72, "Si6–H8": 1.5, "Si6–H9": 1.5}, "bader_charge_e": -2.81, "bader_charges_e": {"Mo1": 0.96, "Cl2": -0.58, "Cl3": -0.64, "O4": -1.34, "O5": -1.34, "Si6": 1.88, "H7": -0.5, "H8": -0.63, "H9": -0.62}, "work_function_eV": {"clean": 4.7, "with_it": 5.03}, "d_band_centre_of_the_bonded_atoms_when_clean_eV": -0.32, "largest_move_of_a_slab_atom_Å": 0.18, "wavenumbers_cm-1": "95i 84 93 98 128 135 159 166 204 223 245 253 259 286 437 450 472 549 562 631 719 759 896 1071 1575 2111 2115", "structure_Å": "Mo1 0.00 0.00 0.95; Cl2 2.32 0.11 1.95; Cl3 -0.71 3.05 2.09; O4 -1.97 -0.44 1.21; O5 0.13 -2.06 1.20; Si6 -1.13 5.39 1.82; H7 -1.55 6.98 1.34; H8 0.07 5.68 2.66; H9 -2.33 5.30 2.71; Mo(s) -0.94 0.96 -1.55; Mo(s) 1.08 -0.48 -1.55; Mo(s) -1.36 -1.81 -0.44; Si(s) 1.15 1.85 -0.04; Si(s) -3.04 0.24 0.06; Si(s) 1.17 -2.68 0.02; Mo(s) 3.49 0.78 -0.51; Mo(s) -0.59 3.67 -0.46; Mo(s) -1.36 6.68 -0.43; Si(s) -3.00 4.54 -0.04; Si(s) 1.05 5.80 -0.02"}}, "run_times": ["a search for a fragment's poses with the learned potential PET-MAD (77 atoms): 791 s on 16 vCPUs (AMD EPYC).", "a search for a step's saddles with the learned potential PET-MAD (81 atoms): 1,233 s on 16 vCPUs (AMD EPYC).", "rev-vdW-DF2 search for a saddle and its ends in our DFT code, with the learned potential PET-MAD choosing the steps, 2 runs (81 atoms): 610 to 1,347 s each on 16 vCPUs (AMD EPYC).", "rev-vdW-DF2 relaxation of a slab in our DFT code (72 atoms): 31 s on 16 vCPUs (AMD EPYC).", "rev-vdW-DF2 single point on a slab in our DFT code, with a search for lower electronic states, 3 runs (72 to 81 atoms): 19 to 358 s each on 16 vCPUs (AMD EPYC).", "r²SCAN+rVV10 single point on a slab in our DFT code, with a search for lower electronic states, 2 runs (72 to 81 atoms): 95 to 197 s each on 16 vCPUs (AMD EPYC).", "optB88-vdW single point on a slab in our DFT code, with a search for lower electronic states, 2 runs (72 to 81 atoms): 30 to 58 s each on 16 vCPUs (AMD EPYC).", "RPBE single point on a slab in our DFT code, with a search for lower electronic states, 2 runs (72 to 81 atoms): 39 to 65 s each on 16 vCPUs (AMD EPYC).", "searches for saddles and their ends with a learned potential, and not DFT (81 atoms): 19 s on one shared H100.", "rev-vdW-DF2 force constants of an adsorbate by finite differences in our DFT code, 2 runs (81 atoms): 438 to 532 s each on 16 vCPUs (AMD EPYC)."]}